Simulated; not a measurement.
{"material": "amorphous SiO₂/largely crystalline HfO₂ with an oxide layer of 75% Be and 25% Tb", "family": "dipole layers between amorphous silica and largely crystalline hafnia", "design": {"dopant": "Be", "codopant": "Tb", "share": 25}, "added_cations_1e14_per_cm2": {"Be": 5.44, "Tb": 1.81}, "method": "Learned potentials made this structure. NEP89 quenched the two films, and PET-MAD relaxed them, and then, with every mass set to 25 u, melted the middle of the stack at 5000 K, held it at 3200 K for 4.5 ps, cooled it to 1400 K in 9 ps and then to 100 K, and relaxed it. r²SCAN in our DFT code at 500 eV (PAW, Γ point, dipole correction) then relaxed it for up to 12 steps, towards 0.12 eV/Å. Atoms tagged 0 stayed where the potentials put them, and those tagged 2 moved as one body. The undoped stacks' and crystalline oxides' values were calculated beforehand in our DFT code, with the same PAW files. A threshold shift is the vacuum step of a blank, which is the same stack with a layer of HfO₂, less this stack's. The learned potential is poor for open 4f shells, so it melted Y in place of Tb, and only the DFT relaxation tells the two apart. There Tb is trivalent, with its 4f electrons held in the core, so their levels are left out of the gap.", "check_against_measurements": "This method missed its check: for six elements, differences between mean shifts were 0.32 V off, where 0.25 was allowed and predicting no change gives 0.44. That supports a large change's direction, and not its size. The other quantities are unchecked. No measured shift was compared for Be. No measured shift was compared for Tb.", "limits": "There is no silicon channel, gate metal or fixed charge, and the layer was put at the interface by hand. The potentials have no explicit long-range electrostatics. PET-MAD's energies favour large dipoles more than r²SCAN's do, so it probably exaggerates differences between layers. The slab's free faces can set its gap. The melt's height is fixed by an assumed volume for each oxide, which the added thickness mostly repeats.", "note": "This is one small glass. Its step scatters from glass to glass by 0.6 to 1.2 V, depending on the layer, so only the mean of many is a prediction. A state's shares are as our DFT code divides it among the atoms, and another division would give other shares.", "caution": "Some of these results are doubtful; see the notes after them.", "zero_of_the_shifts": "The blank only adds HfO₂ to HfO₂, which should shift nothing, yet its vacuum step lies 0.26 ± 0.05 V from that of the stack with no layer, for an unknown cause. So the zero of these shifts is unsure by about that much, and those from the blank were mostly more negative than the measured ones. This layer's mean shift is negative from the blank and positive from the stack with no layer, so the calculation doesn't show which way it moves a threshold.", "threshold_shift_of_all_cells_V": {"mean": -0.131, "standard_error": 0.073, "cells": 128, "mean_from_the_stack_with_no_layer": 0.133}, "r2SCAN": {"vacuum_step_hafnia_less_silica_eV": -2.156, "slab_gap_eV": 3.862, "highest_filled_state_shares": {"Si": 0.03, "O": 0.94, "Hf": 0.01, "Tb": 0.02, "Be": 0.0}, "lowest_empty_state_shares": {"Si": 0.0, "O": 0.39, "Hf": 0.61, "Tb": 0.0, "Be": 0.0}, "threshold_shift_V": 0.291, "largest_force_left_eV_per_angstrom": 0.211, "dopants": {"Be": {"effective_coordination_number": 3.28, "oxygen_bond_angstrom": 1.58, "share_of_its_oxygens_on_Si": 0.53, "share_of_its_oxygens_on_Hf": 0.4}, "Tb": {"effective_coordination_number": 5.52, "oxygen_bond_angstrom": 2.307, "share_of_its_oxygens_on_Si": 0.73, "share_of_its_oxygens_on_Hf": 0.36}}, "Si_O_Si_bridges": 37, "oxygens_on_one_Si": 22, "O_O_bonds": 0}, "structure_from_the_learned_potentials": {"cell_angstrom": [10.5, 10.5, 28.0], "elements": "Si O O O O Si O Si O O O O O O O O Si O O O O Si Si O Si Si Si Si O O O O O O O O O Si O O O Si Si O O O Si O Si Si Si Si O O Si O O O O O O O Si Si O O Si Si O Si O O O O O O O Hf O O O O O O Hf Hf Hf Hf Hf Hf Hf O O Hf Hf Hf Hf Hf Hf Hf Hf Hf Hf O O O O O Hf O O O Hf O O Hf O O O O O O O O O O O O O Hf O O Hf O O O O O Hf O O O O O O Tb O O Be Be O O O O Be O Be Be Tb Be O", "tags": "00000110011001011111111110001000100000011011111001110100100101001111111022111212111212111222212111111221221221112122111222122212221122221112211211111111111111111", "positions_angstrom": [[9.438, 1.567, 7.328], [3.667, 6.087, 7.488], [10.252, 8.343, 5.708], [7.912, 2.169, 7.481], [0.241, 3.894, 8.61], [10.437, 9.199, 11.83], [6.692, 3.443, 14.767], [0.986, 3.529, 7.236], [6.335, 0.138, 7.243], [6.229, 5.597, 11.484], [7.606, 7.356, 10.144], [3.45, 8.221, 9.011], [4.907, 9.695, 5.351], [0.006, 0.237, 11.249], [9.073, 8.654, 8.207], [2.263, 7.845, 15.044], [2.554, 8.153, 13.423], [7.53, 0.349, 10.975], [3.614, 3.574, 11.534], [1.669, 3.215, 13.223], [5.566, 0.54, 13.501], [6.838, 5.919, 9.95], [8.364, 3.532, 14.783], [4.946, 7.322, 15.592], [9.498, 4.698, 9.481], [6.342, 1.71, 7.598], [2.511, 9.424, 8.421], [1.383, 8.343, 5.911], [4.252, 3.347, 14.28], [2.467, 2.821, 7.359], [5.47, 8.047, 7.291], [5.261, 2.635, 6.782], [6.75, 7.924, 13.34], [9.355, 0.16, 6.548], [1.267, 4.969, 6.562], [10.402, 2.577, 6.472], [9.43, 6.233, 8.948], [3.481, 10.419, 5.763], [10.253, 1.352, 8.722], [1.817, 10.343, 9.515], [5.458, 6.27, 9.2], [2.72, 5.62, 6.241], [5.282, 3.235, 15.609], [9.783, 4.367, 10.984], [5.94, 1.776, 9.166], [3.031, 1.185, 12.56], [1.613, 1.786, 17.066], [7.583, 8.795, 5.963], [6.082, 9.27, 6.428], [6.196, 1.132, 10.625], [4.306, 0.194, 12.546], [9.075, 7.681, 9.491], [2.229, 6.995, 5.478], [4.857, 0.231, 11.011], [9.071, 9.065, 6.619], [2.196, 9.582, 5.193], [1.502, 2.224, 10.625], [1.453, 8.596, 7.517], [3.56, 4.339, 5.575], [7.728, 4.658, 9.419], [3.37, 10.364, 7.403], [10.123, 8.218, 10.585], [4.518, 7.212, 8.3], [3.714, 2.834, 6.262], [10.489, 5.348, 13.379], [9.254, 9.318, 12.879], [2.395, 2.551, 11.936], [6.736, 6.39, 12.941], [2.17, 3.939, 19.149], [0.722, 0.955, 9.98], [6.298, 2.423, 11.693], [3.457, 1.497, 5.332], [0.278, 9.847, 20.781], [3.783, 2.073, 20.989], [1.911, 8.892, 18.971], [4.732, 4.523, 16.501], [0.539, 3.064, 17.377], [7.282, 0.601, 22.37], [5.412, 3.293, 19.093], [7.277, 9.846, 20.782], [5.558, 5.536, 13.732], [3.403, 6.452, 17.707], [2.187, 4.754, 14.996], [5.529, 7.007, 22.8], [7.318, 4.779, 18.653], [3.781, 0.599, 22.368], [9.16, 2.138, 17.448], [7.166, 9.789, 18.674], [2.031, 7.79, 17.063], [2.03, 8.438, 21.265], [9.03, 3.191, 21.285], [9.028, 4.565, 22.754], [2.031, 1.751, 22.805], [9.238, 6.732, 16.754], [5.53, 8.437, 21.265], [10.489, 9.721, 18.604], [5.268, 3.851, 12.478], [3.82, 5.899, 14.791], [5.455, 7.33, 17.525], [3.984, 4.649, 18.595], [3.865, 10.28, 18.683], [7.279, 5.857, 22.38], [3.779, 5.858, 22.379], [5.57, 5.859, 19.004], [9.029, 7.006, 22.8], [5.528, 9.812, 22.732], [5.441, 8.645, 19.189], [2.028, 4.565, 22.754], [5.531, 3.189, 21.286], [7.312, 3.051, 17.565], [7.773, 9.95, 14.675], [9.106, 5.776, 18.659], [0.279, 5.857, 22.378], [3.771, 9.28, 13.253], [3.778, 4.597, 20.8], [0.281, 0.601, 22.368], [8.753, 0.53, 18.498], [8.959, 4.887, 15.518], [9.092, 7.423, 14.878], [0.279, 4.599, 20.799], [5.529, 4.566, 22.754], [7.28, 4.599, 20.799], [2.643, 1.284, 18.237], [0.28, 2.076, 20.99], [9.033, 9.81, 22.733], [2.029, 7.007, 22.798], [5.702, 0.71, 18.644], [3.78, 7.321, 20.983], [0.279, 7.32, 20.982], [9.03, 8.436, 21.265], [0.026, 8.431, 17.091], [9.189, 3.357, 19.168], [2.032, 3.19, 21.285], [9.031, 1.749, 22.807], [7.279, 7.32, 20.982], [7.282, 2.075, 20.991], [0.401, 0.667, 17.19], [2.31, 2.07, 15.694], [0.324, 4.634, 18.671], [5.533, 1.75, 22.807], [2.031, 9.812, 22.734], [3.747, 9.097, 17.128], [8.892, 8.6, 19.157], [3.775, 9.846, 20.78], [8.181, 5.721, 13.04], [8.007, 0.85, 13.032], [6.712, 8.899, 16.983], [1.311, 8.691, 12.556], [9.416, 4.53, 12.459], [8.457, 8.672, 14.068], [8.859, 2.163, 15.51], [5.217, 1.946, 16.519], [3.205, 6.722, 13.054], [7.226, 6.291, 17.183], [1.196, 4.626, 13.788], [8.775, 3.218, 13.246], [2.557, 3.177, 14.662], [5.897, 2.18, 17.938], [5.791, 9.317, 14.901], [9.313, 6.043, 14.107], [0.722, 6.058, 17.272]]}, "structure_after_r2SCAN": {"cell_angstrom": [10.5, 10.5, 28.0], "elements": "Si O O O O Si O Si O O O O O O O O Si O O O O Si Si O Si Si Si Si O O O O O O O O O Si O O O Si Si O O O Si O Si Si Si Si O O Si O O O O O O O Si Si O O Si Si O Si O O O O O O O Hf O O O O O O Hf Hf Hf Hf Hf Hf Hf O O Hf Hf Hf Hf Hf Hf Hf Hf Hf Hf O O O O O Hf O O O Hf O O Hf O O O O O O O O O O O O O Hf O O Hf O O O O O Hf O O O O O O Tb O O Be Be O O O O Be O Be Be Tb Be O", "tags": "00000110011001011111111110001000100000011011111001110100100101001111111022111212111212111222212111111221221221112122111222122212221122221112211211111111111111111", "positions_angstrom": [[9.438, 1.567, 7.328], [3.667, 6.087, 7.488], [10.252, 8.343, 5.708], [7.912, 2.169, 7.481], [0.241, 3.894, 8.61], [10.398, 9.291, 11.811], [6.514, 3.401, 14.683], [0.986, 3.529, 7.236], [6.335, 0.138, 7.243], [6.203, 5.454, 11.385], [7.536, 7.289, 10.08], [3.45, 8.221, 9.011], [4.907, 9.695, 5.351], [-0.028, 0.305, 11.206], [9.073, 8.654, 8.207], [1.991, 8.01, 14.988], [2.437, 8.212, 13.414], [7.448, 0.214, 11.008], [3.653, 3.565, 11.526], [1.571, 3.303, 13.104], [5.463, 0.584, 13.499], [6.815, 5.835, 9.867], [8.189, 3.588, 14.74], [4.719, 7.27, 15.524], [9.491, 4.691, 9.449], [6.342, 1.71, 7.598], [2.511, 9.424, 8.421], [1.383, 8.343, 5.911], [4.099, 3.411, 14.246], [2.467, 2.821, 7.359], [5.47, 8.047, 7.291], [5.261, 2.635, 6.782], [6.261, 7.953, 13.014], [9.355, 0.16, 6.548], [1.267, 4.969, 6.562], [10.402, 2.577, 6.472], [9.43, 6.233, 8.948], [3.481, 10.419, 5.763], [10.253, 1.352, 8.722], [1.809, 10.332, 9.521], [5.431, 6.215, 9.159], [2.72, 5.62, 6.241], [5.118, 3.214, 15.574], [9.742, 4.4, 10.969], [5.938, 1.735, 9.167], [2.947, 1.234, 12.552], [1.4, 1.775, 16.947], [7.583, 8.795, 5.963], [6.082, 9.27, 6.428], [6.156, 1.048, 10.612], [4.207, 0.224, 12.537], [9.012, 7.673, 9.483], [2.229, 6.995, 5.478], [4.767, 0.236, 11.006], [9.071, 9.065, 6.619], [2.196, 9.582, 5.193], [1.533, 2.256, 10.545], [1.453, 8.596, 7.517], [3.56, 4.339, 5.575], [7.739, 4.608, 9.32], [3.37, 10.364, 7.403], [9.927, 8.266, 10.662], [4.518, 7.212, 8.3], [3.714, 2.834, 6.262], [10.376, 5.453, 13.34], [9.369, 9.517, 13.008], [2.372, 2.604, 11.878], [6.576, 6.444, 12.753], [1.96, 3.913, 19.079], [0.739, 0.978, 9.95], [6.322, 2.343, 11.663], [3.457, 1.497, 5.332], [0.066, 9.867, 20.696], [3.571, 2.093, 20.904], [1.709, 8.911, 18.886], [4.599, 4.513, 16.468], [0.332, 3.046, 17.284], [7.07, 0.621, 22.284], [5.224, 3.298, 19.017], [7.065, 9.867, 20.697], [5.519, 5.506, 13.627], [3.187, 6.439, 17.671], [2.045, 4.788, 14.934], [5.317, 7.028, 22.715], [7.095, 4.77, 18.56], [3.569, 0.62, 22.283], [8.947, 2.137, 17.333], [6.955, 9.784, 18.582], [1.834, 7.786, 16.972], [1.818, 8.458, 21.18], [8.818, 3.212, 21.2], [8.816, 4.586, 22.669], [1.819, 1.771, 22.72], [9.043, 6.661, 16.689], [5.318, 8.458, 21.18], [10.28, 9.721, 18.499], [5.312, 3.766, 12.472], [3.766, 5.794, 14.659], [5.23, 7.325, 17.459], [3.769, 4.659, 18.526], [3.654, 10.27, 18.593], [7.067, 5.878, 22.294], [3.567, 5.878, 22.294], [5.36, 5.858, 18.938], [8.817, 7.027, 22.715], [5.316, 9.832, 22.647], [5.235, 8.649, 19.114], [1.816, 4.586, 22.669], [5.319, 3.21, 21.201], [7.099, 3.031, 17.458], [7.703, 9.983, 14.694], [8.898, 5.765, 18.599], [0.067, 5.877, 22.293], [3.651, 9.336, 13.262], [3.566, 4.618, 20.715], [0.069, 0.621, 22.283], [8.538, 0.514, 18.345], [8.743, 4.871, 15.581], [9.039, 7.521, 14.842], [0.067, 4.619, 20.713], [5.317, 4.586, 22.668], [7.068, 4.62, 20.714], [2.432, 1.269, 18.115], [0.068, 2.096, 20.904], [8.821, 9.83, 22.648], [1.816, 7.027, 22.713], [5.495, 0.709, 18.577], [3.568, 7.341, 20.898], [0.067, 7.341, 20.896], [8.818, 8.457, 21.18], [-0.176, 8.402, 17.042], [8.977, 3.342, 19.068], [1.82, 3.21, 21.2], [8.819, 1.77, 22.722], [7.067, 7.341, 20.897], [7.07, 2.096, 20.906], [0.192, 0.654, 17.059], [2.091, 2.088, 15.575], [0.12, 4.611, 18.591], [5.321, 1.77, 22.722], [1.819, 9.833, 22.648], [3.568, 9.056, 17.074], [8.682, 8.618, 19.085], [3.563, 9.866, 20.695], [8.102, 5.985, 12.891], [7.928, 0.917, 13.03], [6.497, 8.88, 16.901], [1.282, 8.715, 12.42], [9.315, 4.625, 12.411], [8.741, 8.951, 14.293], [8.69, 2.17, 15.375], [4.997, 1.92, 16.459], [3.066, 6.763, 13.068], [7.017, 6.292, 17.123], [1.088, 4.704, 13.708], [8.58, 3.397, 13.184], [2.391, 3.214, 14.582], [5.677, 2.166, 17.877], [5.703, 9.219, 14.741], [9.262, 6.361, 13.832], [0.531, 6.033, 17.213]]}, "notes_on_the_results": {"known_limit": "Where our DFT code holds a lanthanide's 4f shell in the core, it uses pslibrary's PAW files with an added f projector. That projector was set by agreement with VASP, so a repeat in VASP isn't wholly independent. "}, "run_times": ["melt and quench of 2 cells with the learned potential PET-MAD, 64 runs (161 atoms): 2,638 to 6,477 s each on 4 vCPUs (AMD EPYC, Intel Xeon).", "r²SCAN relaxation in our DFT code, 128 runs (161 atoms): 132 to 972 s each on 16 vCPUs (AMD EPYC, Intel Xeon).", "HSE06 single point in our DFT code, 4 runs (161 atoms): 801 to 875 s each on 16 vCPUs (AMD EPYC, Intel Xeon)."]}